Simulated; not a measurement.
{"subject": "A step of wet etching: the Si–N bond of Si(OH)₃–NH₂, attacked in water by HF with H₃O⁺, with 3 further water molecules", "context": "The cluster is a free molecule that stands for one site of silicon nitride, with no lattice to hold it. The etchant is met in acidified HF. Clusters and etchants are crossed systematically, so this needn't be a workable etch, and one step's rate isn't a film's etch rate.", "cluster_smiles": "O[Si:1](O)(O)[NH2:2]", "etchant_smiles": "[FH:3].[OH3+]", "numbered_atoms": "1 is the centre, 2 leaves it, and 3 or an atom like it attacks. Protons on N, O, S and halogens are free to move, so the names are of the starting forms.", "total_charge": 1, "method": {"search": "A learned potential (OrbMol-v2), with a correction for the solvent that we fitted to DFT, searched at random for the complexes, intermediates and saddles, with protons passing directly or by way of the other molecules. It kept only paths on which the named etchant breaks the named bond, though a water may bind the centre too, and which leave the cluster's other bonds whole. So an attack by another of the molecules, on another bond or on a capping group may be faster. Most of that search ran on a quicker network that we taught to copy the potential, which then refined the lowest. All structures are closed shells, so no path by way of radicals, or of the solid's own electrons and holes, was searched.", "structures_and_vibrations": "B3LYP-D4 in PySCF, in a C-PCM continuum of water with SMD's radii (but at least 2 Å for metals), then converged the lowest candidates, followed each saddle downhill to both its ends by relaxations in short steps, and gave the vibrations, by differences of its forces. Its basis is def2-SVP on H to F, and def2-TZVP on heavier atoms without the main groups' f functions, with diffuse functions on N, chalcogens and halogens. Every structure, vibration and energy here is from DFT or beyond. ", "energies": "Final energies are single points by PySCF, in the def2-TZVPD basis with density fitting, in SMD's continuum of water at 25 °C, with SMD18's radii for Br and I and at least 2 Å for each metal. Elements past Kr have def2's scalar-relativistic core potentials, and there is no other relativity, no spin–orbit coupling and no counterpoise correction. The second continuum is C-PCM, with 1.2 times the van der Waals radii (1.32 Å for H, and at least 2.4 Å for metals) and no surface tensions. The values in a vacuum are on the same structures. There most ions with two or more negative charges don't bind their last electrons, which only the basis holds in. CCSD(T) is a composite estimate of its basis limit in a vacuum, with ωB97M-V's solvation energy added: Hartree–Fock in quadruple zeta, MP2's correlation extrapolated from triple and quadruple zeta (both by PySCF), and Psi4's DLPNO-CCSD(T) less its local MP2 in triple zeta, with its normal cut-offs, but for a tight one on pairs and looser ones on triples. The bases are jun-cc-pV(n+d)Z for H, B to F and Al to Cl, cc-pwCVnZ for the d block, and aug-cc-pwCVnZ less its highest diffuse shell for the heavier p block, with core potentials from Cu on. The d block's outer cores and the heavier p block's d shells are correlated, and other cores are frozen. On 14 small reactions of ours, the local approximation was 0.014 eV (0.6% of their mean size) from canonical CCSD(T) on average, and at most 0.04 eV (3%), and bound every complex a little too weakly.", "charges_and_bond_orders": "Charges, Wiberg's bond orders (both in intrinsic atomic orbitals) and frontier levels are ωB97M-V's in SMD. Atoms are numbered by their lines in that point's own structure, and angles are in degrees.", "free_energies": "A free energy adds to each method's energy the zero-point and thermal terms of a rigid rotor and harmonic oscillator, with Grimme's free-rotor entropy for soft modes, at 1 mol/L. Each state is the lowest arrangement that was found for it, with no symmetry number or entropy of conformers, so values are for one bond. Changes of conformer and of hydrogen bonds, the moves of protons away from an intermediate's centre or within the reactants' and products' complexes, and a metal's uptake of water are all taken to be fast.", "barriers_and_rates": "The barrier is the largest rise in free energy along the path, from the separate reactants, their complex, or any intermediate that is reached before that rise's top. B3LYP-D4, with estimated thermal terms, judges which minima off the path are so reached. But where such a minimum seemed deep enough to raise the barrier, and its way in lay within about 30 kJ/mol of that top, ωB97M-V at 25 °C settles it for all methods. Every method's barrier is along the path that is lowest by ωB97M-V, which needn't be its own lowest. Rates are Eyring's, with no tunnelling or recrossing. The continuum is that of pure water at 25 °C at every temperature, which is a rough stand-in for a hot or concentrated bath, and its own entropy is counted in the energy. Bringing molecules together costs a gas's entropy here, so a barrier from the separate reactants probably grows too fast with temperature, by roughly 15 kJ/mol in 100 K, and these rates give no reliable activation energy."}, "known_errors": "These calculations missed their check against measurements, in every method. On 31 measured rates of molecules in water, ωB97M-V's barriers are 13 kJ/mol (17%) off on average, which is over a hundredfold in rate. It orders 49 of 53 clearly different pairs of molecules' rates rightly, but its differences are about as far off as the measured ones are large. Against 19 etch rates of Si, Ge and their compounds, each taken as one site's barrier, it's 27 kJ/mol (30%) off, and orders only 16 of 21 clear pairs rightly, so it doesn't predict selectivities. Its 22 activation energies are 30 kJ/mol (51%) too low on average. No molecule tested an oxidation, fluoride's attack on Si, or any bond of Si or Ge but Si–O, and nothing tested HfO₂, ZrO₂, a low-k film or any III–V compound but AlN. For Si–N bonds, ωB97M-V's barriers are 38 kJ/mol (40%) too low on average against six etch rates of silicon nitride, and they wrongly make it faster than silica in dilute HF. In our own tests, three new searches in place of the one, with an earlier and less thorough way of following them up, moved 102 barriers by 4 kJ/mol (6%) on average, 13 of them by over 10, and by at most 26. Converging and vibrating the structures again in a triple-zeta basis on every atom moved 21 smaller cases' barriers by 1.2 kJ/mol (1.4%) on average, and by at most 4. The forces leave out the grid's response. Adding it, on a finer grid, moved 34 structures' free energies by 0.3 kJ/mol on average (0.4% of a typical barrier), and by at most 3.", "separate_reactants": {"about": "The zero of every level is the cluster alone at 1 mol/L, and the etchant together with its waters at 1 mol/L, each in the continuum. That leaves out the coming together of HF and H₃O⁺ from a dilute bath, whose free energy is +21 kJ/mol by ωB97M-V at 1 mol/L, from three waters round each.", "cluster": {"centre": "Si2", "centre's_charge": 1.91, "centre's_neighbours": [{"atoms": "Si2–N1", "group": "NH₂, which leaves", "length_ang": 1.694, "bond_order": 0.83, "charge": -1.07, "hydrogen_bonds_accepted": 0}, {"atoms": "Si2–O3", "group": "OH", "length_ang": 1.649, "bond_order": 0.73, "charge": -0.92, "hydrogen_bonds_accepted": 0, "angle_from_the_leaving_atom": 118}, {"atoms": "Si2–O4", "group": "OH", "length_ang": 1.646, "bond_order": 0.74, "charge": -0.92, "hydrogen_bonds_accepted": 0, "angle_from_the_leaving_atom": 104}, {"atoms": "Si2–O5", "group": "OH", "length_ang": 1.644, "bond_order": 0.73, "charge": -0.92, "hydrogen_bonds_accepted": 0, "angle_from_the_leaving_atom": 111}], "highest_filled_eV": -10.012, "lowest_empty_eV": 0.642}, "etchant_with_its_waters": {"molecules": "HF + H₃O⁺ + 3 H₂O", "highest_filled_eV": -12.274, "imaginary_modes_counted_as_real_per_cm": ["30i"]}}, "mechanism": "associative: the centre takes a new group, and the bond breaks afterwards", "lowest_path_found": [{"point": "the reactants' complex", "molecules": "SiH₆NO₃⁺ + HF + 4 H₂O", "free_energy_at_25_C_kJ_per_mol": {"ωB97M-V": -21.3, "PBE0-D3(BJ)": -26.5, "r²SCAN-D4": -25.4, "LC-ωPBE-D3(BJ)": -20.3, "CCSD(T)": -23.9, "ωB97M-V in C-PCM": -32.9}, "energy_without_thermal_terms_by_ωB97M-V_kJ_per_mol": -90.0, "centre": "Si2", "centre's_charge": 1.96, "centre's_neighbours": [{"atoms": "Si2–N5", "group": "NH₃, which leaves", "length_ang": 1.835, "bond_order": 0.53, "charge": -0.82, "hydrogen_bonds_accepted": 0}, {"atoms": "Si2–O1", "group": "OH", "length_ang": 1.602, "bond_order": 0.83, "charge": -0.93, "hydrogen_bonds_accepted": 0, "angle_from_the_leaving_atom": 106}, {"atoms": "Si2–O3", "group": "OH", "length_ang": 1.622, "bond_order": 0.78, "charge": -0.91, "hydrogen_bonds_accepted": 0, "angle_from_the_leaving_atom": 105}, {"atoms": "Si2–O4", "group": "OH", "length_ang": 1.603, "bond_order": 0.83, "charge": -0.93, "hydrogen_bonds_accepted": 0, "angle_from_the_leaving_atom": 106}]}, {"point": "saddle 1", "what": "Between the two ends of its descents, Si2–F6 forms and H16 moves from F6 to O7.", "unstable_mode_per_cm": "114i", "that_mode_mostly_changes": ["Si2–F6", "F6–H16", "O7–H16"], "free_energy_at_25_C_kJ_per_mol": {"ωB97M-V": -11.2, "PBE0-D3(BJ)": -8.2, "r²SCAN-D4": -14.3, "LC-ωPBE-D3(BJ)": -7.5, "CCSD(T)": -8.8, "ωB97M-V in C-PCM": -20.9}, "energy_without_thermal_terms_by_ωB97M-V_kJ_per_mol": -78.5, "centre": "Si2", "centre's_charge": 1.93, "centre's_neighbours": [{"atoms": "Si2–N5", "group": "NH₃, which leaves", "length_ang": 1.847, "bond_order": 0.52, "charge": -0.79, "hydrogen_bonds_accepted": 0}, {"atoms": "Si2–O1", "group": "OH", "length_ang": 1.625, "bond_order": 0.78, "charge": -0.9, "hydrogen_bonds_accepted": 0, "angle_from_the_leaving_atom": 97}, {"atoms": "Si2–O3", "group": "OH", "length_ang": 1.615, "bond_order": 0.79, "charge": -0.91, "hydrogen_bonds_accepted": 1, "angle_from_the_leaving_atom": 102}, {"atoms": "Si2–O4", "group": "OH", "length_ang": 1.626, "bond_order": 0.79, "charge": -0.9, "hydrogen_bonds_accepted": 0, "angle_from_the_leaving_atom": 98}, {"atoms": "Si2–F6", "group": "F", "length_ang": 2.477, "bond_order": 0.13, "charge": -0.62, "hydrogen_bonds_accepted": 1, "angle_from_the_leaving_atom": 171}], "other_changing_bonds": [{"atoms": "F6–H16", "length_ang": 1.174, "bond_order": 0.38}, {"atoms": "O7–H16", "length_ang": 1.175, "bond_order": 0.45}]}, {"point": "intermediate 1", "what": "an adduct", "molecules": "SiH₆NO₃F + H₃O⁺ + 3 H₂O", "free_energy_at_25_C_kJ_per_mol": {"ωB97M-V": -58.4, "PBE0-D3(BJ)": -55.0, "r²SCAN-D4": -60.7, "LC-ωPBE-D3(BJ)": -55.5, "CCSD(T)": -60.9, "ωB97M-V in C-PCM": -62.8}, "energy_without_thermal_terms_by_ωB97M-V_kJ_per_mol": -143.4, "centre": "Si2", "centre's_charge": 1.91, "centre's_neighbours": [{"atoms": "Si2–N5", "group": "NH₃, which leaves", "length_ang": 1.933, "bond_order": 0.44, "charge": -0.77, "hydrogen_bonds_accepted": 0}, {"atoms": "Si2–O1", "group": "OH", "length_ang": 1.675, "bond_order": 0.68, "charge": -0.88, "hydrogen_bonds_accepted": 1, "angle_from_the_leaving_atom": 87}, {"atoms": "Si2–O3", "group": "OH", "length_ang": 1.657, "bond_order": 0.73, "charge": -0.92, "hydrogen_bonds_accepted": 0, "angle_from_the_leaving_atom": 88}, {"atoms": "Si2–O4", "group": "OH", "length_ang": 1.675, "bond_order": 0.69, "charge": -0.88, "hydrogen_bonds_accepted": 1, "angle_from_the_leaving_atom": 87}, {"atoms": "Si2–F6", "group": "F", "length_ang": 1.728, "bond_order": 0.49, "charge": -0.62, "hydrogen_bonds_accepted": 1, "angle_from_the_leaving_atom": 177}]}, {"point": "saddle 2", "what": "Between the two ends of its descents, Si2–N5 breaks and H12 moves from O3 to N5.", "unstable_mode_per_cm": "61i", "that_mode_mostly_changes": ["Si2–N5", "N5–H12"], "free_energy_at_25_C_kJ_per_mol": {"ωB97M-V": -33.8, "PBE0-D3(BJ)": -27.3, "r²SCAN-D4": -33.8, "LC-ωPBE-D3(BJ)": -23.1, "CCSD(T)": -36.9, "ωB97M-V in C-PCM": -37.1}, "energy_without_thermal_terms_by_ωB97M-V_kJ_per_mol": -104.4, "centre": "Si2", "centre's_charge": 1.99, "centre's_neighbours": [{"atoms": "Si2–N5", "group": "NH₃, which leaves", "length_ang": 2.88, "bond_order": 0.09, "charge": -0.86, "hydrogen_bonds_accepted": 0}, {"atoms": "Si2–O1", "group": "OH", "length_ang": 1.627, "bond_order": 0.77, "charge": -0.9, "hydrogen_bonds_accepted": 0, "angle_from_the_leaving_atom": 78}, {"atoms": "Si2–O3", "group": "OH", "length_ang": 1.64, "bond_order": 0.72, "charge": -0.88, "hydrogen_bonds_accepted": 1, "angle_from_the_leaving_atom": 76}, {"atoms": "Si2–O4", "group": "OH", "length_ang": 1.627, "bond_order": 0.76, "charge": -0.9, "hydrogen_bonds_accepted": 1, "angle_from_the_leaving_atom": 81}, {"atoms": "Si2–F6", "group": "F", "length_ang": 1.614, "bond_order": 0.61, "charge": -0.6, "hydrogen_bonds_accepted": 0, "angle_from_the_leaving_atom": 176}], "other_changing_bonds": [{"atoms": "N5–H12", "length_ang": 2.33, "bond_order": 0}]}, {"point": "the products' complex", "molecules": "SiH₃O₃F + NH₄⁺ + 4 H₂O", "free_energy_at_25_C_kJ_per_mol": {"ωB97M-V": -106.9, "PBE0-D3(BJ)": -104.0, "r²SCAN-D4": -106.5, "LC-ωPBE-D3(BJ)": -97.9, "CCSD(T)": -114.0, "ωB97M-V in C-PCM": -123.2}, "energy_without_thermal_terms_by_ωB97M-V_kJ_per_mol": -183.5, "centre": "Si2", "centre's_charge": 2.0, "centre's_neighbours": [{"atoms": "Si2–N5", "group": "NH₄, which leaves", "length_ang": 3.917, "bond_order": 0, "charge": -0.6, "hydrogen_bonds_accepted": 0}, {"atoms": "Si2–O1", "group": "OH", "length_ang": 1.618, "bond_order": 0.8, "charge": -0.93, "hydrogen_bonds_accepted": 0}, {"atoms": "Si2–O3", "group": "OH", "length_ang": 1.615, "bond_order": 0.79, "charge": -0.93, "hydrogen_bonds_accepted": 1}, {"atoms": "Si2–O4", "group": "OH", "length_ang": 1.638, "bond_order": 0.73, "charge": -0.9, "hydrogen_bonds_accepted": 1}, {"atoms": "Si2–F6", "group": "F", "length_ang": 1.609, "bond_order": 0.62, "charge": -0.59, "hydrogen_bonds_accepted": 0}]}], "barrier": {"at_25_C_kJ_per_mol": {"ωB97M-V": 24.6, "PBE0-D3(BJ)": 27.7, "r²SCAN-D4": 26.9, "LC-ωPBE-D3(BJ)": 32.4, "CCSD(T)": 24.0, "ωB97M-V in C-PCM": 25.7}, "range_over_the_methods_kJ_per_mol": 8.4, "that_range_as_percent_of_ωB97M-V's_barrier": 34, "by_ωB97M-V_it_runs": "from intermediate 1 to saddle 2", "its_parts_by_ωB97M-V_kJ_per_mol": {"energy_in_a_vacuum": 76.9, "the_continuum": -37.9, "zero_point_energy": -10.8, "thermal_enthalpy": 2.5, "minus_T_times_entropy": -6.1}, "the_same_rise_by_the_structures'_B3LYP-D4_kJ_per_mol": 20.6}, "rates": [{"celsius": 25, "barrier_by_ωB97M-V_kJ_per_mol": 24.6, "log10_of_the_rate_per_second_with_1_mol_per_L_of_etchant_with_its_parts_together": {"ωB97M-V": 8.5, "PBE0-D3(BJ)": 7.9, "r²SCAN-D4": 8.1, "LC-ωPBE-D3(BJ)": 7.1, "CCSD(T)": 8.6, "ωB97M-V in C-PCM": 8.3}}, {"celsius": 80, "barrier_by_ωB97M-V_kJ_per_mol": 23.5, "log10_of_the_rate_per_second_with_1_mol_per_L_of_etchant_with_its_parts_together": {"ωB97M-V": 9.4, "PBE0-D3(BJ)": 8.9, "r²SCAN-D4": 9.0, "LC-ωPBE-D3(BJ)": 8.2, "CCSD(T)": 9.5, "ωB97M-V in C-PCM": 9.2}}], "other_minima": [{"point": "intermediate 2", "what": "an adduct", "molecules": "SiH₇NO₃F⁺ + 4 H₂O", "free_energy_at_25_C_kJ_per_mol": {"ωB97M-V": -46.2, "PBE0-D3(BJ)": -41.9, "r²SCAN-D4": -47.1, "LC-ωPBE-D3(BJ)": -41.2, "CCSD(T)": -52.9, "ωB97M-V in C-PCM": -58.2}, "energy_without_thermal_terms_by_ωB97M-V_kJ_per_mol": -128.2, "centre": "Si2", "centre's_charge": 1.94, "centre's_neighbours": [{"atoms": "Si2–N5", "group": "NH₃, which leaves", "length_ang": 1.938, "bond_order": 0.46, "charge": -0.77, "hydrogen_bonds_accepted": 0}, {"atoms": "Si2–O1", "group": "OH₂", "length_ang": 1.807, "bond_order": 0.49, "charge": -0.73, "hydrogen_bonds_accepted": 0, "angle_from_the_leaving_atom": 175}, {"atoms": "Si2–O3", "group": "OH", "length_ang": 1.658, "bond_order": 0.71, "charge": -0.88, "hydrogen_bonds_accepted": 1, "angle_from_the_leaving_atom": 93}, {"atoms": "Si2–O4", "group": "OH", "length_ang": 1.646, "bond_order": 0.75, "charge": -0.91, "hydrogen_bonds_accepted": 0, "angle_from_the_leaving_atom": 88}, {"atoms": "Si2–F6", "group": "F", "length_ang": 1.63, "bond_order": 0.59, "charge": -0.6, "hydrogen_bonds_accepted": 0, "angle_from_the_leaving_atom": 88}]}], "net_reaction": {"about": "That bond's reaction with the neutral reagent, between separate molecules in the continuum with no explicit water, each at 1 mol/L but for water, which is pure. Against eight measured equilibria, ωB97M-V's net reactions are 28 kJ/mol (109%) too favourable for the four in which HF replaces a borate's OH, and 6 (47%) off on average for the rest. Against the NBS tables (Wagman et al., J. Phys. Chem. Ref. Data 11, Suppl. 2, 1982), ωB97M-V in SMD hydrates a lone HF 14 kJ/mol (43%) too weakly, and a water 4 kJ/mol (16%) too strongly, which by itself makes the side with HF too high.", "smiles": "F + N[Si](O)(O)O >> N + O[Si](O)(O)F", "free_energy_at_25_C_kJ_per_mol": {"ωB97M-V": -78.5, "PBE0-D3(BJ)": -75.1, "r²SCAN-D4": -83.5, "LC-ωPBE-D3(BJ)": -74.2, "CCSD(T)": -80.0, "ωB97M-V in C-PCM": -81.8}, "energy_without_thermal_terms_by_ωB97M-V_kJ_per_mol": -76.3}, "other_saddles_or_held_points": {"about": "These are the structures' own B3LYP-D4 energies, with no thermal terms, above the reactants' complex. None is on the paths above.", "list": [{"between": ["intermediate 2", "intermediate 1"], "is_a_saddle": true, "energy_kJ_per_mol": -8.6, "changing_bonds_ang": ["O–H 1.14", "O–H 1.29"]}, {"between": ["the products' complex", "intermediate 2"], "is_a_saddle": true, "energy_kJ_per_mol": 19.8, "changing_bonds_ang": ["O–H 1.51", "Si–N 2.63", "O–H 1.03"]}]}, "starts_in_the_search": 9631, "series": ["Si–NH₂, with NH₂ or OH on the centre, in which what changes is the number of OH groups on the centre", "Si(OH)₃ bound to N, in which what changes is the group that leaves", "M(OH)₃–NH₂, in which what changes is the element M", "Si(OH)₃–NH₂ with each etchant"], "structures_ang": {"the separate cluster": ["N -0.417 1.092 0.897", "Si 0.075 -0.104 -0.197", "O 1.586 -0.743 -0.027", "O -1.065 -1.280 -0.042", "O 0.206 0.508 -1.717", "H -0.840 0.843 1.788", "H 0.068 1.985 0.951", "H 1.810 -1.150 0.822", "H -0.874 -2.156 -0.409", "H -0.549 1.004 -2.066"], "the reactants' complex": ["O 0.117 1.365 -1.422", "Si 0.076 -0.113 -2.038", "O -0.378 0.025 -3.589", "O -0.727 -1.264 -1.263", "N 1.819 -0.682 -2.103", "F 2.941 -0.805 0.410", "O -2.510 0.882 1.869", "O -0.101 1.959 1.136", "O -1.082 -1.397 1.345", "O 1.274 -0.218 1.988", "H 0.037 1.586 -0.448", "H -0.539 -0.760 -4.135", "H -0.850 -1.323 -0.269", "H 2.260 -0.744 -1.154", "H 2.411 -0.050 -2.659", "H 0.487 -0.804 1.846", "H -3.262 1.062 1.281", "H 1.913 -1.615 -2.528", "H -2.845 1.044 2.766", "H 0.023 2.893 1.365", "H -1.007 1.709 1.441", "H -1.466 -2.219 1.687", "H -1.701 -0.668 1.596", "H 0.921 0.678 1.755", "H 2.190 -0.540 1.126"], "saddle 1": ["O 1.424 -2.224 -1.079", "Si 0.211 -1.916 -0.043", "O 0.403 -0.595 0.865", "O -1.310 -2.370 -0.398", "N 0.592 -3.267 1.158", "F -0.361 -0.384 -1.905", "O 0.430 1.816 -1.671", "O 2.283 1.313 0.143", "O -1.621 0.952 1.365", "O -1.530 3.123 -0.366", "H 1.437 -1.673 -1.878", "H -0.380 0.013 1.067", "H -1.753 -1.835 -1.077", "H 1.530 -3.168 1.569", "H 0.558 -4.203 0.731", "H 0.020 0.721 -1.796", "H 1.177 1.744 -1.001", "H -0.069 -3.281 1.946", "H -0.284 2.354 -1.232", "H 2.404 1.975 0.841", "H 1.729 0.605 0.545", "H -1.639 1.272 2.280", "H -1.616 1.761 0.803", "H -1.291 3.988 0.006", "H -2.344 3.279 -0.873"], "intermediate 1": ["O -0.057 0.695 -1.565", "Si -1.198 1.082 -0.401", "O -2.472 2.055 -0.820", "O -1.199 0.340 1.101", "N -2.215 -0.434 -1.037", "F -0.230 2.388 0.184", "O 2.234 1.345 1.083", "O 2.125 -1.225 0.723", "O -0.072 -2.071 1.718", "O 1.420 -1.594 -1.705", "H 0.675 1.327 -1.633", "H -2.352 3.000 -0.642", "H -0.788 0.862 1.807", "H -3.095 -0.548 -0.525", "H -2.459 -0.344 -2.028", "H 1.411 1.809 0.826", "H -1.703 -1.317 -0.941", "H 2.381 1.583 2.013", "H 2.156 -0.216 0.877", "H 1.937 -1.380 -0.278", "H 1.291 -1.587 1.205", "H -0.613 -1.263 1.540", "H -0.109 -2.207 2.678", "H 0.831 -0.804 -1.792", "H 2.101 -1.493 -2.388"], "saddle 2": ["O -1.445 0.084 2.951", "Si -0.439 0.395 1.711", "O 0.951 -0.473 1.640", "O -1.156 0.671 0.277", "N -1.318 -2.277 1.096", "F 0.118 1.851 2.132", "O -0.581 -0.861 -1.916", "O -0.088 2.824 -1.156", "O 1.354 0.929 -2.095", "O 2.903 0.302 -0.177", "H -1.921 -0.759 2.931", "H 0.812 -1.424 1.499", "H -1.225 -0.869 -2.642", "H -1.399 -2.977 1.838", "H -0.818 -2.736 0.330", "H -2.268 -2.116 0.750", "H 0.675 0.185 -2.118", "H -0.318 -1.788 -1.791", "H -1.038 0.030 -0.465", "H -0.693 3.235 -1.793", "H -0.643 2.230 -0.602", "H 2.016 0.697 -1.330", "H 0.821 1.754 -1.787", "H 3.412 1.052 0.168", "H 2.289 0.041 0.549"], "the products' complex": ["O -2.283 0.334 0.480", "Si -1.874 -1.228 0.375", "O -0.895 -1.584 -0.859", "O -1.115 -1.816 1.702", "N 1.929 -0.807 -0.464", "F -3.278 -1.998 0.224", "O 1.013 1.678 -1.526", "O 1.161 -0.156 2.202", "O -0.701 0.052 -2.893", "O -0.143 1.910 0.942", "H -1.555 0.991 0.648", "H -0.892 -0.983 -1.670", "H 1.907 -0.622 0.559", "H 1.821 0.100 -0.963", "H 2.801 -1.273 -0.733", "H 1.112 -1.395 -0.695", "H 1.477 2.459 -1.861", "H -0.121 0.745 -2.491", "H 0.613 1.937 -0.660", "H 1.601 -0.165 3.066", "H 0.435 -0.812 2.258", "H -1.523 0.508 -3.130", "H -1.615 -1.913 2.528", "H 0.394 1.310 1.516", "H -0.269 2.729 1.446"], "intermediate 2": ["O -1.269 -0.223 -0.105", "Si -0.455 0.058 -1.694", "O 1.004 0.296 -0.940", "O -1.459 1.305 -2.075", "N 0.317 0.251 -3.461", "F -0.825 -1.476 -2.101", "O 0.891 1.022 3.167", "O -0.548 -2.335 1.190", "O -1.198 1.679 1.585", "O 1.769 -0.918 1.429", "H -1.261 0.546 0.585", "H 1.784 0.531 -1.465", "H -2.151 1.541 -1.439", "H 1.061 -0.430 -3.651", "H -0.392 0.114 -4.190", "H 0.717 1.182 -3.625", "H -0.472 1.467 2.233", "H 1.283 0.294 2.627", "H -2.011 1.742 2.111", "H 0.353 -2.001 1.421", "H -1.013 -2.444 2.035", "H 0.640 0.609 4.007", "H -1.047 -1.083 0.400", "H 2.681 -1.245 1.395", "H 1.601 -0.482 0.561"]}, "run_times": ["search by a learned potential (OrbMol-v2) plus a model of solvation (25 atoms): 859 s on 32 vCPUs (AMD EPYC).", "convergence of saddles, with the descents to their ends, by B3LYP-D4 in C-PCM water, in PySCF, 4 runs (25 atoms): 459 to 747 s each on 8 vCPUs (AMD EPYC).", "relaxation of the lowest candidates by B3LYP-D4 in C-PCM water, in PySCF, 4 runs (25 atoms): 275 to 390 s each on 8 vCPUs (AMD EPYC).", "vibrations by B3LYP-D4 in C-PCM water, in PySCF, 6 runs (25 atoms): 526 to 804 s each on 16 vCPUs (AMD EPYC).", "search by a learned potential (OrbMol-v2) plus a model of solvation, 4 runs (2 to 10 atoms): 11 to 237 s each on 4 vCPUs (AMD EPYC).", "relaxation of the lowest candidates by B3LYP-D4 in C-PCM water, in PySCF, 5 runs (2 to 15 atoms): 12 to 165 s each on 4 vCPUs (AMD EPYC, Intel Xeon).", "vibrations by B3LYP-D4 in C-PCM water, in PySCF, 5 runs (2 to 15 atoms): 7 to 311 s each on 4 vCPUs (AMD EPYC).", "search by a learned potential (OrbMol-v2) plus a model of solvation (15 atoms): 392 s on 16 vCPUs (AMD EPYC).", "def2-TZVPD single points in PySCF, in four functionals in SMD water, and in ωB97M-V also in C-PCM and a vacuum, 11 runs (2 to 25 atoms): 11 to 646 s each on 4 vCPUs (AMD EPYC)."]}